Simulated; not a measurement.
{"formula": "TaNi2Cu", "space_group": "I4/mmm", "property": "plasma frequency and Fermi velocity", "method": {"name": "r²SCAN", "program": "The DFT code and BoltzTraP2 26.3.1", "known_error": "In our tests on 28 metals, its plasma frequencies missed the measured ones by 13% in the median and were mostly too high, most of all in the magnets Fe and FeSn, at 1.7 and 2.6 times the measured."}, "notes": ["BoltzTraP2 interpolated the bands from 905 irreducible k-points. The sums over the Fermi surface are at 300 K, without spin–orbit coupling. The plasma frequency is Drude's, unscreened. All electrons are taken to have one mean free path λ, which isn't calculated. Correlations that make electrons heavier are left out."], "values": {"plasma_frequency_eV": 2.59, "rms_fermi_velocity_1e5_m_per_s": 2.31, "resistivity_times_mean_free_path_1e-16_ohm_m2": 23.6, "lowest_plasma_frequency_eV": 2.16, "highest_plasma_frequency_eV": 2.78, "resistivity_times_mean_free_path_along_best_axis_1e-16_ohm_m2": 21.5, "resistivity_times_mean_free_path_along_worst_axis_1e-16_ohm_m2": 24.8}, "structure": {"cell": {"a": 3.715, "c": 7.158}, "sites": [["Ta", "2a", 0, 0, 0], ["Ni", "4d", 0, 0.5, 0.25], ["Cu", "2b", 0, 0, 0.5]], "relaxed_in": "r²SCAN", "starting_structure": "a calculated one from the Alexandria database"}, "ground_state": {"method": "r²SCAN", "program": "dft", "energy_above_hull_meV_per_atom": 55, "magnetic_order": "none"}, "notes_on_the_results": {"notes": ["The plasma frequency is 2.78 eV in the ab plane and 2.16 along c, with a root mean square of 2.59. On their own k-mesh, these sums have 0.59 states per eV and atom at the Fermi level.", "The resistivity times λ is 24.8 × 10⁻¹⁶ Ω m² in the ab plane and 21.5 along c, with a harmonic mean of 23.6."]}, "run_times": {"this_property": ["r²SCAN single point with band energies, 5 runs (4 atoms, 864 k-points): from 9 s (bands at 153 k-points) to 17 s (bands at 905 k-points) on 4 vCPUs (Intel Xeon), summing to 64 s.", "BoltzTraP2, band interpolation and Boltzmann transport, 3 runs (4 atoms, 5 bands): from 8 s (153 irreducible k-points) to 12 s (905 irreducible k-points) on 4 vCPUs (AMD EPYC), summing to 28 s.", "Together these used 6.1 vCPU-minutes."]}}